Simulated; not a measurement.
{"formula": "Hf3SnN2", "space_group": "P6_3/mmc", "property": "orbital make-up of the electronic states", "method": {"name": "r²SCAN, with Löwdin's projections of the states", "program": "our DFT code", "known_error": "In our tests on 61 crystals, our DFT code and VASP agreed within 0.05 eV on a centre and 1 point on a share nine times in ten, but another choice of orbitals often changes a share by 10 to 60% of itself, and typically moves a centre by 0.1 eV, or by 0.3 for an early metal's d and 0.7 for a metal's p."}, "notes": ["Our DFT code projects the states on free atoms' orbitals, made orthogonal by Löwdin's method, and our own script averages over energy, so counts and shares are approximate.", "A shell's centre is the mean energy of the middle 80% of its filled states, over all its element's atoms, and its marks are the means around their 10% and 90% points. Its count includes its share of the bonds, so a formally empty shell has one too.", "What a shell has below the lowest energy that is counted, as in the 2s bands of N, O and F, is left out, so its count can be short.", "Energies are from the Fermi level, and states are counted down to −12 eV, or −17 for Sn 5s. A shell may have gaps between its marks, so its centre is a mean and needn't be a level. Weight in a distant band can pull a mark far out, and the centre too.", "Densities of states are of both spins, and are converged to about 5%, except beside narrow peaks and in dips. Those at the Fermi level are averaged over about 0.1 eV, so beside a steep edge they take in its tail.", "The rest of the states lies in shells that aren't named, such as most elements' outer s, or in no orbital, as between the atoms. Most metals' empty p shells aren't projected on, so their neighbours' counts and shares take in part of that weight.", "These states are calculated without spin–orbit coupling, which would split Hf 5d and Sn 5p."], "structure": {"cell": {"a": 3.194, "c": 20.171}, "sites": [["Hf", "2a", 0, 0, 0], ["Hf", "4f", "1/3", "2/3", 0.1307], ["Sn", "2b", 0, 0, 0.25], ["N", "4f", "1/3", "2/3", 0.5629]], "relaxed_in": "r²SCAN", "starting_structure": "a calculated one from the Open Quantum Materials Database"}, "values": {"filled_shells": {"Hf 5d": {"electrons_per_atom": 2.7, "centre_eV": -3.67, "lower_mark_eV": -7.3, "upper_mark_eV": -0.7}, "Sn 5s": {"electrons_per_atom": 1.3, "centre_eV": -8.23, "lower_mark_eV": -11.2, "upper_mark_eV": -3.8}, "Sn 5p": {"electrons_per_atom": 2.7, "centre_eV": -4.08, "lower_mark_eV": -8.6, "upper_mark_eV": -1.8}, "N 2p": {"electrons_per_atom": 4.1, "centre_eV": -5.83, "lower_mark_eV": -7.4, "upper_mark_eV": -4.1}}, "states_at_the_fermi_level_per_eV_per_atom": 0.24, "mean_states_per_eV_per_atom_in_ranges_from_the_fermi_level": {"−1.5 to 0 eV": 0.32, "−0.3 to 0 eV": 0.24, "0 to 0.3 eV": 0.24, "0 to 1.5 eV": 0.42}, "shares_at_the_fermi_level_percent": {"Hf 5d": 70, "Sn 5p": 12, "N 2p": 10, "Sn 5s": 4, "the rest": 5}, "states_at_the_fermi_level_per_eV_per_atom_of_its_element": {"Hf 5d": 0.34, "Sn 5s": 0.059, "Sn 5p": 0.17, "N 2p": 0.07}}, "ground_state": {"method": "r²SCAN", "program": "our DFT code", "energy_above_hull_meV_per_atom": 52, "magnetic_order": "none"}, "notes_on_the_results": {"notes": ["Within 1.5 eV of the Fermi level the density of states, per eV and atom and averaged over about 0.1 eV, is highest (0.69) at +1.05 eV. It stays above half of that from +0.38 to +1.33 eV. Within 1.5 eV of the Fermi level it is lowest (0.20) at −0.30 eV."]}, "run_times": {"this_property": ["Our DFT code, r²SCAN single point with density of states (12 atoms, 507 k-points, 2,304-point k-mesh for the density of states): 23 s on 16 vCPUs (AMD EPYC)."]}}